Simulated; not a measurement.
{"material": "MoSe₂ on In₂Se₃-oct", "family": "stacked monolayers of unlike semiconductors", "design": {"first": "In2Se3-oct", "second": "MoSe2"}, "what": "The band offsets of one monolayer on another. The barrier for an electron is the second sheet's conduction edge less the first's, and for a hole the first's valence edge less the second's. Where a sheet's two faces are of different elements, the one named last faces the other sheet. A polar sheet's free structure may be given either way up. No sheet's stability was tested. Structures are Cartesian, in Å.", "method": "Each free sheet is relaxed in r²SCAN+rVV10 within its structure type, after a rough relaxation in PBEsol. Its band edges against the vacuum are HSE06's, with r²SCAN's shift by spin–orbit coupling. A slightly strained common cell, relaxed in r²SCAN+rVV10, adds the dipole that joining makes. It stands for a twisted or incommensurate stack, on which the spacing and binding depend. The sheets' mixing of states and screening of each other are left out, as are excitons, and an alloy is one ordered cell. All is in VASP, without spin polarisation.", "check_against_measurements": {"summary": "No barrier for electrons was scored against a measurement in this family. Five between dichalcogenides of Mo, W or Pt were missed by 0.07 eV on average (Baranowski 2017, Li 2021, Catanzaro 2023, Zhao 2024, Zhang 2025). The one that was found for another sheet, from MoS₂ into BN, is converted from two measurements for holes that disagree (Xing 2020, Huberich 2026), and the calculation is 1.3 eV under their mean. The barrier for holes failed its check, mostly through doubtful measurements that it missed by up to 2.8 eV, as from WSe₂ into SnS₂ (Zribi 2019). It was 0.4 to 0.5 eV too small into BN from three dichalcogenides (Ulstrup 2019, Sushko 2020, Magorrian 2022), and 0.4 too large from MoSe₂ into PbI₂ (Xiao 2020). From WS₂ into GaS it is 0.97 eV, against 0.58 for stoichiometric GaS and 0.92 for a sulphur-poor film (Lu 2021). The least change below is a guess from those misses. No binding energy was checked.", "properties": {"barrier for electrons": {"bar": "unchecked", "least_change_taken_as_resolved": "0.6 eV"}}, "failed": {"barrier for holes": "an error in a change of 1.12 eV, against a bar of 0.35 and 1.07 for predicting no change, mostly through three doubtful measurements among nine"}}, "first": {"name": "In2Se3-oct", "formula": "In2Se3", "structure_type": "the polar α form, whose octahedral In is nearer the other sheet for oct, and whose tetrahedral In for tet", "edges_against_the_facing_vacuum_eV": {"r2SCAN": {"valence": -6.705, "conduction": -5.499}, "HSE06": {"valence": -6.989, "conduction": -5.432}, "HSE06_with_spin_orbit_shift": {"valence": -6.934, "conduction": -5.43}}, "edges_in_this_cell's_zone": ["Γ", "Γ"], "gap_eV": 1.504, "least_direct_gap_eV": 1.504, "vacuum_rise_from_far_to_facing_side_eV": 1.433, "before_relaxing": {"symbols": ["Se", "In", "Se", "In", "Se"], "cell": [[4.0348, 0.0, 0.0], [-2.0174, 3.494239, 0.0], [0.0, 0.0, 20.217328]], "positions": [[0.0, 0.0, 7.0], [0.0, 2.329493, 8.199109], [0.0, 2.329493, 10.819109], [2.0174, 1.164746, 12.018218], [0.0, 0.0, 13.217328]]}, "relaxed": {"symbols": ["Se", "In", "Se", "In", "Se"], "cell": [[4.032916, 0.0, 0.0], [-2.016458, 3.492607, 0.0], [0.0, 0.0, 20.744168]], "positions": [[0.0, 0.0, 7.0], [-0.0, 2.328405, 8.237844], [-0.0, 2.328405, 10.748834], [2.016458, 1.164202, 12.42927], [0.0, 0.0, 13.744168]]}}, "second": {"name": "MoSe2", "formula": "MoSe2", "structure_type": "trigonal prisms, like MoS₂", "edges_against_the_facing_vacuum_eV": {"r2SCAN": {"valence": -5.551, "conduction": -3.987}, "HSE06": {"valence": -5.744, "conduction": -3.84}, "HSE06_with_spin_orbit_shift": {"valence": -5.643, "conduction": -3.849}}, "edges_in_this_cell's_zone": ["K", "K"], "gap_eV": 1.795, "least_direct_gap_eV": 1.795, "vacuum_rise_from_far_to_facing_side_eV": 0.0, "before_relaxing": {"symbols": ["Se", "Mo", "Se"], "cell": [[3.3536, 0.0, 0.0], [-1.6768, 2.904303, 0.0], [0.0, 0.0, 17.349461]], "positions": [[-0.0, 1.936202, 7.0], [0.0, 0.0, 8.674731], [-0.0, 1.936202, 10.349461]]}, "relaxed": {"symbols": ["Se", "Mo", "Se"], "cell": [[3.307754, 0.0, 0.0], [-1.653877, 2.864599, 0.0], [0.0, 0.0, 17.318361]], "positions": [[-0.0, 1.909733, 7.0], [-0.0, 0.0, 8.65918], [-0.0, 1.909733, 10.318361]]}}, "alignment": "type II, with electrons in In₂Se₃-oct and holes in MoSe₂, 0.39 eV apart", "barriers_from_first_into_second_eV": {"electron": 1.406, "hole": -1.115}, "stack": {"principal_strains": [[-0.0071, -0.0071], [0.0073, 0.0073]], "spacing_A": 3.461, "rigid_binding_meV_per_A2": 15.41, "rise_of_second_sheet_by_the_dipole_eV": -0.175, "before_relaxing": {"symbols": ["Se", "In", "Se", "In", "Se", "Se", "In", "Se", "In", "Se", "Se", "In", "Se", "In", "Se", "Se", "In", "Se", "In", "Se", "Se", "In", "Se", "In", "Se", "Se", "In", "Se", "In", "Se", "Se", "In", "Se", "In", "Se", "Se", "In", "Se", "In", "Se", "Se", "In", "Se", "In", "Se", "Se", "Mo", "Se", "Se", "Mo", "Se", "Se", "Mo", "Se", "Se", "Mo", "Se", "Se", "Mo", "Se", "Se", "Mo", "Se", "Se", "Mo", "Se", "Se", "Mo", "Se", "Se", "Mo", "Se", "Se", "Mo", "Se", "Se", "Mo", "Se", "Se", "Mo", "Se", "Se", "Mo", "Se"], "cell": [[12.012822, 0.0, 0.0], [-6.006411, 10.403408, 0.0], [0.0, 0.0, 27.338529]], "positions": [[0.0, 0.0, 7.0], [0.0, 2.311869, 8.237844], [0.0, 2.311869, 10.748834], [2.002137, 1.155934, 12.42927], [0.0, 0.0, 13.744168], [-2.002137, 3.467803, 7.0], [-2.002137, 5.779671, 8.237844], [-2.002137, 5.779671, 10.748834], [0.0, 4.623736, 12.42927], [-2.002137, 3.467803, 13.744168], [-4.004274, 6.935605, 7.0], [-4.004274, 9.247474, 8.237844], [-4.004274, 9.247474, 10.748834], [-2.002137, 8.091539, 12.42927], [-4.004274, 6.935605, 13.744168], [4.004274, 0.0, 7.0], [4.004274, 2.311869, 8.237844], [4.004274, 2.311869, 10.748834], [6.006411, 1.155934, 12.42927], [4.004274, 0.0, 13.744168], [2.002137, 3.467803, 7.0], [2.002137, 5.779671, 8.237844], [2.002137, 5.779671, 10.748834], [4.004274, 4.623736, 12.42927], [2.002137, 3.467803, 13.744168], [0.0, 6.935605, 7.0], [0.0, 9.247474, 8.237844], [0.0, 9.247474, 10.748834], [2.002137, 8.091539, 12.42927], [0.0, 6.935605, 13.744168], [8.008548, 0.0, 7.0], [8.008548, 2.311869, 8.237844], [8.008548, 2.311869, 10.748834], [10.010685, 1.155934, 12.42927], [8.008548, 0.0, 13.744168], [6.006411, 3.467803, 7.0], [6.006411, 5.779671, 8.237844], [6.006411, 5.779671, 10.748834], [8.008548, 4.623736, 12.42927], [6.006411, 3.467803, 13.744168], [4.004274, 6.935605, 7.0], [4.004274, 9.247474, 8.237844], [4.004274, 9.247474, 10.748834], [6.006411, 8.091539, 12.42927], [4.004274, 6.935605, 13.744168], [8.626569, 1.237016, 20.338529], [10.012664, 2.570786, 18.679349], [8.626569, 1.237016, 17.020168], [6.316411, 3.637802, 20.338529], [7.702506, 4.971573, 18.679349], [6.316411, 3.637802, 17.020168], [5.392347, 0.436754, 20.338529], [6.778443, 1.770524, 18.679349], [5.392347, 0.436754, 17.020168], [4.006253, 6.038589, 20.338529], [5.392348, 7.372359, 18.679349], [4.006253, 6.038589, 17.020168], [3.082189, 2.83754, 20.338529], [4.468284, 4.171311, 18.679349], [3.082189, 2.83754, 17.020168], [-3.848285, 10.0399, 20.338529], [3.544221, 0.970262, 18.679349], [-3.848285, 10.0399, 17.020168], [1.696095, 8.439375, 20.338529], [3.08219, 9.773146, 18.679349], [1.696095, 8.439375, 17.020168], [0.772031, 5.238327, 20.338529], [2.158126, 6.572097, 18.679349], [0.772031, 5.238327, 17.020168], [-0.152032, 2.037278, 20.338529], [1.234063, 3.371049, 18.679349], [-0.152032, 2.037278, 17.020168], [4.930316, 9.239637, 20.338529], [0.31, 0.17, 18.679349], [4.930316, 9.239637, 17.020168], [-1.538127, 7.639113, 20.338529], [-0.152032, 8.972884, 18.679349], [-1.538127, 7.639113, 17.020168], [9.550632, 4.438065, 20.338529], [-1.076095, 5.771835, 18.679349], [9.550632, 4.438065, 17.020168], [7.240474, 6.838851, 20.338529], [-3.386253, 8.172621, 18.679349], [7.240474, 6.838851, 17.020168]]}, "relaxed": {"symbols": ["Se", "In", "Se", "In", "Se", "Se", "In", "Se", "In", "Se", "Se", "In", "Se", "In", "Se", "Se", "In", "Se", "In", "Se", "Se", "In", "Se", "In", "Se", "Se", "In", "Se", "In", "Se", "Se", "In", "Se", "In", "Se", "Se", "In", "Se", "In", "Se", "Se", "In", "Se", "In", "Se", "Se", "Mo", "Se", "Se", "Mo", "Se", "Se", "Mo", "Se", "Se", "Mo", "Se", "Se", "Mo", "Se", "Se", "Mo", "Se", "Se", "Mo", "Se", "Se", "Mo", "Se", "Se", "Mo", "Se", "Se", "Mo", "Se", "Se", "Mo", "Se", "Se", "Mo", "Se", "Se", "Mo", "Se"], "cell": [[12.012822, 0.0, 0.0], [-6.006411, 10.403408, 0.0], [0.0, 0.0, 27.541194]], "positions": [[7.7e-05, -8.5e-05, 7.0], [0.000219, 2.310606, 8.253994], [0.000256, 2.311905, 10.762296], [2.000523, 1.155426, 12.443848], [0.003937, 0.001336, 13.779305], [-2.001827, 3.4673, 7.001045], [-2.002426, 5.778664, 8.25335], [-2.000972, 5.77934, 10.76267], [0.000196, 4.624143, 12.444434], [-2.001611, 3.459185, 13.773408], [8.009019, 6.935906, 7.001419], [-4.00549, 9.248048, 8.253939], [-4.004245, 9.247122, 10.762561], [-1.999687, 8.092349, 12.444039], [8.016364, 6.936325, 13.768165], [4.003885, -0.00053, 7.001183], [4.003647, 2.31176, 8.253553], [4.00397, 2.311592, 10.761708], [6.005552, 1.150773, 12.442502], [4.001389, 0.001373, 13.77727], [2.00164, 3.467939, 7.000892], [2.003033, 5.779231, 8.253319], [2.002158, 5.780457, 10.762796], [3.999587, 4.625444, 12.440662], [1.995955, 3.471466, 13.776037], [0.00017, 6.935694, 7.00233], [-0.000307, 9.2482, 8.253209], [-0.000364, 9.246772, 10.763197], [2.000601, 8.092278, 12.444356], [0.000729, 6.935525, 13.777922], [8.008545, -0.00047, 7.001323], [8.008553, 2.311866, 8.253559], [8.007827, 2.311875, 10.761801], [10.0122, 1.153826, 12.443434], [8.007307, -0.004245, 13.77673], [6.006176, 3.467734, 7.001872], [6.006512, 5.779801, 8.253627], [6.006516, 5.779683, 10.761838], [8.012406, 4.624013, 12.44018], [6.001504, 3.466482, 13.759693], [4.004269, 6.936498, 7.00148], [4.005444, 9.248949, 8.253931], [4.003904, 9.248109, 10.762681], [6.00704, 8.095169, 12.441926], [4.00642, 6.942784, 13.770122], [8.629263, 1.236946, 20.534758], [10.014291, 2.573184, 18.882857], [8.629097, 1.243115, 17.232085], [6.316823, 3.636742, 20.541194], [7.702543, 4.973907, 18.893529], [6.320259, 3.639869, 17.251322], [5.392341, 0.434778, 20.534391], [6.781048, 1.77002, 18.888304], [5.397384, 0.439308, 17.23153], [4.00452, 6.038144, 20.538499], [5.388624, 7.372201, 18.888524], [4.006815, 6.030726, 17.24199], [3.080606, 2.835263, 20.53544], [4.468687, 4.168601, 18.891518], [3.088304, 2.833708, 17.233877], [-3.849297, 10.040507, 20.53179], [3.545815, 0.968268, 18.882319], [-3.850475, 10.039257, 17.227329], [1.695199, 8.44031, 20.533879], [3.081556, 9.773588, 18.881158], [1.697455, 8.437149, 17.227894], [0.771707, 5.236895, 20.532974], [2.157049, 6.570832, 18.883636], [0.772949, 5.23627, 17.227767], [-0.151237, 2.03721, 20.531463], [1.235251, 3.369968, 18.880611], [-0.150994, 2.038471, 17.224441], [4.930043, 9.242104, 20.533835], [0.308589, 0.170033, 18.879323], [4.92701, 9.236696, 17.228918], [-1.537875, 7.640021, 20.532797], [-0.151543, 8.972566, 18.880233], [-1.542223, 7.640787, 17.228661], [-2.459423, 4.438843, 20.536139], [-1.075405, 5.773937, 18.882335], [-2.465624, 4.444693, 17.238562], [7.239237, 6.841461, 20.538929], [-3.388005, 8.173337, 18.883611], [7.232645, 6.837762, 17.24401]]}}, "run_times": ["r²SCAN+rVV10 relaxation of a free sheet in VASP, on 8×8 k-points (5 atoms): 721 s on 16 vCPUs (AMD EPYC).", "r²SCAN and HSE06 bands of a free sheet in VASP, on 12×12 k-points (5 atoms): 525 s on 16 vCPUs (Intel Xeon).", "r²SCAN bands of a free sheet with spin–orbit coupling in VASP, on 24×24 k-points (5 atoms): 746 s on 16 vCPUs (AMD EPYC).", "r²SCAN+rVV10 relaxation of a free sheet in VASP, on 10×10 k-points (3 atoms): 293 s on 16 vCPUs (Intel Xeon).", "r²SCAN and HSE06 bands of a free sheet in VASP, on 18×18 k-points (3 atoms): 258 s on 16 vCPUs (Intel Xeon).", "r²SCAN bands of a free sheet with spin–orbit coupling in VASP, on 36×36 k-points (3 atoms): 449 s on 16 vCPUs (Intel Xeon).", "r²SCAN+rVV10 search for the stack's spacing in VASP, on 2×2 k-points (84 atoms): 2,314 s on 60 vCPUs (AMD EPYC).", "r²SCAN+rVV10 relaxation of the stack in VASP, on 2×2 k-points (84 atoms): 3,005 s on 60 vCPUs (AMD EPYC).", "r²SCAN+rVV10 energy and dipole of the stack in VASP, on 2×2 k-points (84 atoms): 1,255 s on 60 vCPUs (AMD EPYC).", "r²SCAN+rVV10 energy and dipole of the stack's lower sheet in VASP, on 2×2 k-points (45 atoms): 489 s on 60 vCPUs (AMD EPYC).", "r²SCAN+rVV10 energy and dipole of the stack's upper sheet in VASP, on 2×2 k-points (39 atoms): 527 s on 60 vCPUs (AMD EPYC)."]}